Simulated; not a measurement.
{"material": "amorphous Mo₇₇Cu₂₃", "nominal_atomic_percent": {"Cu": 23.0, "Mo": 77.0}, "how_its_cells_were_made": "The learned potential PET-MAD-S 1.6 cooled 6 melts of about 100 atoms (starting temperature 1800 to 2100 K) at 14 to 51 K/ps, with its pressure corrected to DFT's, to 45% of their starting temperature, and then to 300 K in a few ps. VASP, in r²SCAN at one k-point, without spin, then relaxed each glass's atoms and volume at 0 K. So fast a quench leaves more disorder than a real glass has, and the composition may really crystallise or unmix.", "cells": 6, "density": {"method": "The volume that VASP's r²SCAN gave after the learned potential's quench.", "known_error": "Against 31 measured amorphous metals it was 3% high on average, and its root-mean-square error in a change was 9%.", "g_per_cm3": 9.73}, "resistivity": {"method": "Calculated by the Kubo–Greenwood formula, in r²SCAN without spin, by our plane-wave PAW DFT code, at 500 eV on a shifted 3×3×3 mesh. The formula's delta function is broadened to a half-width of 0.1 eV at 1/e of its height. The cells' conductivities are averaged over the axes and then over the cells. The structure is VASP's relaxed one, with no thermal motion, so the temperature enters only by the Fermi function. Spin–orbit coupling, localisation beyond the cell, and a real sample's impurities, voids and surfaces are left out.", "known_error": "It narrowly missed our bar on 93 measured amorphous metals with under 40% of Mn, Fe and Co. It was about 10% low on average, and the root-mean-square error of the logarithm was 26% (32% among films), against 53% for one constant. By a split made afterwards, the 71 that are based on transition metals give 21% against 28%, with 83% of clearly different pairs in the right order, where our bar is 85%. All ten that measure over 300 µΩ cm came out at 0.4 to 0.7 of that. Only one of the 93 held nitrogen, and none was a boride or phosphide of an early transition metal.", "numerical_tests": "In tests on other cells, a 4×4×4 mesh moved seven resistivities by −2 to +7%. In PBEsol, 200 atoms moved three glasses' by about 1%, and raised a better conductor's by 19%. Our own sum on VASP's matrix elements agreed within 3% in three cells, in r²SCAN and PBEsol.", "cautions": ["Some of these results are doubtful; see the notes after them."], "at_300_k_microohm_cm": 117.0, "its_standard_error_over_the_cells": 3.0, "by_cell_microohm_cm": {"1": 121.0, "2": 123.0, "3": 119.0, "4": 112.0, "5": 107.0, "6": 122.0}, "at_other_broadenings_microohm_cm": {"0.05 eV": 121.0, "0.2 eV": 114.0, "0.4 eV": 110.0}, "notes_on_the_results": {"cautions": ["In cells 2 and 3, Bragg reflections are stronger than in most of our glasses, and such partial order can lower the resistivity.", "In cells 1, 2, 3 and 6, the program found no broadening at which the conductivity is level at 300 K.", "Among the checked alloys that were calculated at 100 to 200 µΩ cm, one constant did as well as this method (22%), so a small difference from another such alloy may not be real."]}}, "thermal_conductivity": {"method": "The electrons' part is from the same Kubo–Greenwood sums, in r²SCAN without spin, by our plane-wave PAW DFT code. The vibrations' part is by the harmonic theory of Allen and Feldman, in r²SCAN without spin, by our plane-wave PAW DFT code. That relaxed the atoms of cells 1 and 2 again, and found the force constants by perturbation theory, at 500 eV and Γ with the levels smeared by 0.2 eV. They were interpolated to 4×4×4 wavevectors, and the theory's delta function was given a standard deviation of 0.54 to 0.57 meV. The structure is frozen at every temperature. Anharmonicity and the long free paths of sound waves are left out.", "known_error": "It failed our check on 17 totals from laboratories, with a root-mean-square error of the logarithm of 44%, against 42% for a guess from one resistivity for all. Without one paper's three Fe–Sn films, whose values are indirect, those are 27 and 39%. By a split made afterwards, the seven non-magnetic ones, all bulk glasses of Zr or Pd, give 9 and 15%, but are too few to judge by. The electrons' part has the resistivity's error. In five non-magnetic glasses the vibrations' part was 0.4 to 0.8 of what the measured total leaves after the Wiedemann–Franz law. Only room temperature was compared.", "total_at_300_k_w_per_m_k": 7.11, "electrons_part_at_300_k_w_per_m_k": 6.29, "their_lorenz_number_v2_per_k2": 2.45e-08, "vibrations_part_at_300_k_w_per_m_k": 0.82, "total_by_temperature_w_per_m_k": {"100 K": 2.7, "150 K": 3.86, "200 K": 4.96, "250 K": 6.04, "300 K": 7.11, "400 K": 9.26, "500 K": 11.4, "600 K": 13.6}}, "thermopower": {"method": "The same Kubo–Greenwood sums, in r²SCAN without spin, by our plane-wave PAW DFT code.", "known_error": "It isn't converged in the mesh or the broadening, and halving or doubling that flipped its sign in about a third of 270 alloys. In three papers' nine glasses, eight of them based on Ca or Ga, its sign was right, and its root-mean-square error was 4 µV/K, against 6 for guessing zero. It didn't follow their changes with composition.", "at_300_k_microvolt_per_k": 2.1, "its_standard_error_over_the_cells": 1.0, "at_other_broadenings_microvolt_per_k": {"0.05 eV": 2.6, "0.2 eV": 1.0}}, "density_of_states": {"method": "Our sums over the same levels, in r²SCAN without spin, by our plane-wave PAW DFT code, each broadened by exp(−x²/s²) with s = 0.15 eV, and counting both spins.", "known_error": "It wasn't checked against measurements. A measured Sommerfeld coefficient is larger than the bare one, by the electrons' coupling to vibrations and spins.", "at_the_fermi_level_per_ev_and_atom": 0.73, "bare_sommerfeld_coefficient_mj_per_k2_and_mole_of_atoms": 1.7, "by_depth_below_the_fermi_level_per_ev_and_atom": {"0.5 eV": 0.85, "1 eV": 0.97, "1.5 eV": 1.12, "2 eV": 1.27, "2.5 eV": 1.51, "3 eV": 1.67, "3.5 eV": 1.71, "4 eV": 1.61, "4.5 eV": 1.5, "5 eV": 1.01, "5.5 eV": 0.3, "6 eV": 0.15, "6.5 eV": 0.1, "7 eV": 0.08, "7.5 eV": 0.06, "8 eV": 0.04}}, "thermodynamics": {"method": "Our harmonic sums over the modes of cells 1 and 2, in r²SCAN without spin, by our plane-wave PAW DFT code, at constant volume and with no part for electrons or spins.", "known_error": "They weren't checked against measurements. They leave out anharmonicity, expansion, the glass transition and the configurational entropy.", "heat_capacity_j_per_g_k": {"100 K": 0.177, "150 K": 0.225, "200 K": 0.247, "250 K": 0.259, "300 K": 0.265, "400 K": 0.272, "500 K": 0.276, "600 K": 0.278}, "vibrational_entropy_at_300_k_j_per_k_and_mole_of_atoms": 33.3, "zero_point_energy_mev_per_atom": 31.2}, "notes_on_the_results": {"remarks": ["2 of the 6 melts showed Bragg peaks at first, and ended amorphous only when cooled again, faster."]}, "run_times": ["r²SCAN ground state and Kubo–Greenwood sums in our DFT code, 6 runs (97 to 103 atoms): 280 to 368 s each on 16 vCPUs (AMD EPYC).", "r²SCAN relaxation, perturbation theory and Allen–Feldman sums in our DFT code, 2 runs (97 to 103 atoms): 848 to 1,098 s each on 16 vCPUs (AMD EPYC)."]}